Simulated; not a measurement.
{"formula": "La4Sb2AsP", "space_group": "P2/m", "property": "optical response and colour of a metal", "method": {"name": "r²SCAN+rVV10", "program": "dft", "known_error": "In our tests on 21 metals, its reflectance near 633 nm missed the measured one by 4 percentage points in the median, but by 19 to 28 in copper, TiN and AuAl₂, and in an earlier test by 38 in VN."}, "notes": ["The spectrum is that of independent particles, without local fields or spin–orbit coupling. The free electrons' damping isn't calculated, but taken as 0.1 eV. The transitions between bands are smeared by 0.1 eV, and their lifetimes, which would smooth peaks and dips, are left out.", "A reflectance is a flat surface's at normal incidence, and the colour is that of its mirror reflection in daylight. They and ε are means over polarisations. The film is free-standing and has that mean ε, and the sunlight is AM1.5G. The sphere is far smaller than the wavelength, and a value for a range is a mean over photon energy. The dip is the lowest clear local minimum from 390 to 750 nm, and its place is only rough.", "r²SCAN+rVV10 misplaces the f levels of La, so the transitions from or to them are unreliable."], "caution": "Some of these results are doubtful; see the notes after them.", "structure": {"cell": {"a": 7.717, "b": 4.454, "c": 7.777, "beta": 109.31}, "sites": [["La", "2m", 0.247, 0, 0.7335], ["La", "2n", 0.2585, 0.5, 0.2682], ["Sb", "1a", 0, 0, 0], ["Sb", "1e", 0.5, 0.5, 0], ["As", "1f", 0, 0.5, 0.5], ["P", "1g", 0.5, 0, 0.5]], "relaxed_in": "r²SCAN+rVV10", "starting_structure": "a calculated one from the Alexandria database"}, "values": {"unscreened_plasma_energy_of_free_electrons_eV": null, "polarisation_of_plasmon_and_onset": "none, as they are those of the mean ε", "lowest_plasmon_eV": null, "interband_onset_eV": null, "reflectance_percent": {"450 nm": 38, "550 nm": 31, "633 nm": 33, "650 nm": 33}, "permittivity_at_633_nm": {"ε1": 7.3, "ε2": 8.2}, "dip_in_reflectance": {"wavelength_nm": 560, "reflectance_percent": 31}, "interband_ε2": {"0.5 eV": 8.3, "0.75 eV": 12, "1 eV": 11, "1.25 eV": 10, "1.5 eV": 10, "2 eV": 7.9, "3 eV": 10, "5 eV": 7.9}, "colour_CIELAB": {"L*": 64, "a*": 2, "b*": -7, "C*": 7}, "sunlight_absorbed_by_an_opaque_piece_percent": 63, "daylight_through_a_10_nm_film_percent": 47, "width_of_hyperbolic_range_eV": 0.0, "absorption_of_a_small_sphere_in_water_um2_per_um3": {"400 to 700 nm": 11, "700 to 1350 nm": 5.2}, "mean_interband_ε2_from_800_to_2500_nm": 11}, "ground_state": {"method": "r²SCAN+rVV10", "program": "dft", "energy_above_hull_meV_per_atom": 24, "magnetic_order": "none"}, "notes_on_the_results": {"notes": ["In this method it is a semimetal, whose few free carriers depend on how the Fermi level is smeared. Their plasma energy comes out about 1.0 eV (1.1 at 6° from a, 1.1 along b and 1.0 nearly perpendicular to the ab plane), which is too rough to count as a value, and the plasmon gets none either.", "Up to 8 eV, the mean ε₂ of the transitions between bands has local peaks of 12 at 0.8 eV, 11 at 2.7 eV and 9.1 at 5.7 eV. It is already over 1 at 0.3 eV, the lowest energy that is looked at, so no onset is given.", "At 633 nm, depending on the polarisation, the reflectance runs from 31 to 36%, a contrast of 5 points.", "Between 0.5 and 5 eV, a small sphere of it in water absorbs with its most prominent peak at 2.04 eV, where its cross-section for each volume is 9.4 μm² per μm³ and ε is 6.8 + 6.8i for the polarisation that absorbs most. By 5 eV that cross-section has risen further, to 47. The sphere's plasmon needs ε₁ near −3.5 and a small ε₂.", "From 5.69 eV to 5.79 eV, ε₁ is negative for one polarisation and positive for another. But to count as hyperbolic it has to be larger in size than ε₂ in both, and no such range is 0.05 eV wide. Within that stretch it comes nearest at 5.73 eV, where ε is −0.34 + 9.6i perpendicular to the ab plane and 0.38 + 8.9i along b."]}, "run_times": {"this_property": ["r²SCAN+rVV10 single point with independent-particle optics (8 atoms, 240 k-points, 120-point k-mesh for the optics, 163 bands, k·p interpolation between the k-points): 34 s on 16 vCPUs (AMD EPYC)."]}}